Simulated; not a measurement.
{"formula": "Zr6RuSn2", "space_group": "P-62m", "property": "Bader charges", "method": {"name": "r²SCAN, with Bader's analysis of the density", "program": "our DFT code", "known_error": "In our tests on over 100 crystals, our DFT code's and VASP's mean charges of an element differed by 0.01 e in the median, and by about 0.3 e at most, in perchlorates, where our DFT code's match a calculation with all the electrons."}, "notes": ["Sites are numbered by element in the order of the structure's list, and are given only where an element's atoms differ by 0.05 e or more.", "A Bader charge is not an oxidation state: in a salt it's usually smaller, and in an alloy it also counts how the atoms share the space.", "Our own script averages the atoms' charges, and gives any maximum of the density on a bond between two like atoms of a non-metal or metalloid to those atoms.", "Electrons between the atoms, as in an electride, count as an atom's unless the density has a maximum there.", "The values leave out spin–orbit coupling."], "values": {"mean_charges_e": {"Zr": 1.0, "Ru": -2.48, "Sn": -1.75}, "charges_of_unlike_sites_e": {"Zr1": 0.96, "Zr2": 1.04}, "mean_basin_volumes_Å3": {"Zr": 18.2, "Ru": 26.9, "Sn": 30.5}}, "structure": {"cell": {"a": 8.068, "c": 3.492}, "sites": [["Zr", "3f", 0.3979, 0, 0], ["Zr", "3g", 0.7512, 0, 0.5], ["Ru", "1a", 0, 0, 0], ["Sn", "2d", "1/3", "2/3", 0.5]], "relaxed_in": "r²SCAN", "starting_structure": "a calculated one from the Alexandria database"}, "ground_state": {"method": "r²SCAN", "program": "our DFT code", "energy_above_hull_meV_per_atom": 29, "magnetic_order": "none"}, "run_times": {"this_property": ["Our DFT code, r²SCAN single point with Bader charges (9 atoms, 504 k-points): 33 s on 4 vCPUs (AMD EPYC)."]}}